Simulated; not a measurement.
{"formula": "Sr3Pt3Zn8", "space_group": "Immm", "property": "electric field gradients and quadrupole couplings", "method": {"name": "r²SCAN", "program": "dft", "known_error": "These runs use's own PAW data, which differ from the ground state's."}, "notes": ["The gradients are for atoms at rest. Vzz is the tensor's principal value of largest size. A coupling is the size of eQVzz/h, for the isotope's tabulated quadrupole moment Q (Stone, IAEA, INDC(NDS)-0833, 2021). A site's number counts its element's sites in the structure's order.", "Spin–orbit coupling is left out, which can move the gradients at and beside Pt. In our tests it moved some heavy elements' by next to nothing, and Bi's in Bi₂Se₃ by over half."], "caution": "Some of these results are doubtful; see the notes after them.", "values": {"sites": {"Sr1": {"Vzz_1e21_V_per_m2": 9.6, "asymmetry": 0.71, "isotope": "87Sr", "quadrupole_coupling_size_MHz": 70.8, "highest_NQR_line_MHz": 11.3}, "Sr2": {"Vzz_1e21_V_per_m2": 4.1, "asymmetry": 0.77, "isotope": "87Sr", "quadrupole_coupling_size_MHz": 30.2, "highest_NQR_line_MHz": 4.79}, "Pt1": {"Vzz_1e21_V_per_m2": -21.4, "asymmetry": 0.1, "Vzz_axis": "along b"}, "Pt2": {"Vzz_1e21_V_per_m2": 21.2, "asymmetry": 0.87, "Vzz_axis": "along b"}, "Zn1": {"Vzz_1e21_V_per_m2": 5.19, "asymmetry": 0.38, "isotope": "67Zn", "quadrupole_coupling_size_MHz": 15.3, "highest_NQR_line_MHz": 4.47}, "Zn2": {"Vzz_1e21_V_per_m2": -8.72, "asymmetry": 0.62, "isotope": "67Zn", "quadrupole_coupling_size_MHz": 25.7, "highest_NQR_line_MHz": 7.25}}}, "structure": {"cell": {"a": 4.364, "b": 10.356, "c": 12.748}, "sites": [["Sr", "2a", 0, 0, 0], ["Sr", "4i", 0, 0, 0.3341], ["Pt", "2d", 0.5, 0, 0.5], ["Pt", "4h", 0, 0.2538, 0.5], ["Zn", "8l", 0, 0.2837, 0.1076], ["Zn", "8l", 0, 0.3141, 0.3064]], "relaxed_in": "r²SCAN", "starting_structure": "a calculated one from the Alexandria database"}, "ground_state": {"method": "r²SCAN", "program": "dft", "energy_above_hull_meV_per_atom": 78, "magnetic_order": "none"}, "notes_on_the_results": {"notes": ["By Löwdin's projections in the DFT code, Pt1's d orbitals hold 9.30 electrons, and dxy + dx²−y² − (dxz + dyz)/2 − dz² is +0.04, with z along the axis of Vzz; Pt2's d orbitals hold 9.32 electrons, and dxy + dx²−y² − (dxz + dyz)/2 − dz² is −0.05, with z along the axis of Vzz. These counts move charge from anions to cations, so they compare only between sites with like neighbours, and to about 0.03 electron. A positive imbalance makes Vzz more positive, but uneven p orbitals, which aren't counted, often outweigh it.", "The gradient at Pt1 and Pt2 is what is left of large parts that cancel.", "At Sr1, Sr2, Zn1 and Zn2, a coarser mesh of k-points may change the gradient by up to a quarter, or by 0.04 × 10²¹ V/m² where it is small.", "We haven't compared a gradient at Pt1 and Pt2 with measurement, so the known error doesn't cover it.", "Where the asymmetry is near 1, Vzz's sign and axis say little.", "The remaining notes are on the crystal's structure and ground state.", "The crystal's relaxation moved far from the starting structure."]}, "run_times": {"this_property": ["r²SCAN single point with electric field gradients (14 atoms, 648 k-points): 87 s on 4 vCPUs (Intel Xeon).", "r²SCAN single point with electric field gradients on a coarser k-mesh as a check (14 atoms, 324 k-points): 2.1 min on 4 vCPUs (Intel Xeon).", "r²SCAN single point (14 atoms, 324 k-points): 14 s on 16 vCPUs (AMD EPYC).", "Together these used 18 vCPU-minutes."]}}